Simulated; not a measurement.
{"series": "Zn between the atoms in AlN, at each charge, as a scatterer of heat", "what_changes": "the charge", "about": "These values are gathered from the members' own records, and the series may have further members that aren't given here. A pair of members is compared in the methods that have both. The methods disagree on it if two put it in opposite orders, each by more than any stated margin, and it's otherwise too close to tell if one is within that margin. Signs are counted likewise. A percentage is null where the mean size is within the margin. Agreement between methods doesn't show that they're right.", "quantities": [{"quantity": "the thermal resistivity that 1e20 defects per cm³ add at 300 K, in m K/kW", "methods_and_checks": ["Each value is from VASP's force constants in that method, our T-matrix for one defect, and phono3py's Boltzmann equation, with our own sum over the three lowest branches. HSE06 and PBEsol take part of their force constants from r²SCAN, so the three aren't independent. Scattering by free carriers is left out, and for dopants that give them the measured added resistivity is typically four times r²SCAN's. For other impurities r²SCAN's is typically off by a factor of 1.6, either way. Both missed our pass mark of 1.5. Defects nearly always lower the conductivity, so the tally of signs says little here."], "members": [{"member": "a charge of +2", "r²SCAN": 5.7, "HSE06": 5.72, "PBEsol": 6.37}, {"member": "a charge of 0", "r²SCAN": 6.32, "HSE06": 6.47, "PBEsol": 6.97}], "agreement": {"all methods": {"on_each_member's_sign": {"agree": 2, "disagree": 0}, "on_each_pair's_order": {"agree": 1, "disagree": 0}}, "HSE06 against r²SCAN": {"on_each_member's_sign": {"agree": 2, "disagree": 0}, "on_each_pair's_order": {"agree": 1, "disagree": 0}, "mean_difference": 0.085, "mean_absolute_difference_as_percent_of_the_mean_size": 1.4, "mean_absolute_difference_in_changes_between_members_as_percent_of_their_mean_size": 21.0}, "PBEsol against r²SCAN": {"on_each_member's_sign": {"agree": 2, "disagree": 0}, "on_each_pair's_order": {"agree": 1, "disagree": 0}, "mean_difference": 0.66, "mean_absolute_difference_as_percent_of_the_mean_size": 11.0, "mean_absolute_difference_in_changes_between_members_as_percent_of_their_mean_size": 3.2}}}, {"quantity": "the fall in the conductivity, as a mean over directions, at 300 K with 1e20 defects per cm³, in per cent", "methods_and_checks": ["Each value is from VASP's force constants in that method, our T-matrix for one defect, and phono3py's Boltzmann equation, with our own sum over the three lowest branches. HSE06 and PBEsol take part of their force constants from r²SCAN, so the three aren't independent. Scattering by free carriers is left out, and for dopants that give them the measured added resistivity is typically four times r²SCAN's. For other impurities r²SCAN's is typically off by a factor of 1.6, either way. Both missed our pass mark of 1.5. Defects nearly always lower the conductivity, so the tally of signs says little here."], "members": [{"member": "a charge of +2", "r²SCAN": 65.9, "HSE06": 65.7, "PBEsol": 66.3}, {"member": "a charge of 0", "r²SCAN": 68.2, "HSE06": 68.4, "PBEsol": 68.2}], "agreement": {"margin": 1.0, "all methods": {"on_each_member's_sign": {"agree": 2, "disagree": 0}, "on_each_pair's_order": {"agree": 1, "disagree": 0}}, "HSE06 against r²SCAN": {"on_each_member's_sign": {"agree": 2, "disagree": 0}, "on_each_pair's_order": {"agree": 1, "disagree": 0}, "mean_difference": 0.0, "mean_absolute_difference_as_percent_of_the_mean_size": 0.3, "mean_absolute_difference_in_changes_between_members_as_percent_of_their_mean_size": 17.4}, "PBEsol against r²SCAN": {"on_each_member's_sign": {"agree": 2, "disagree": 0}, "on_each_pair's_order": {"agree": 1, "disagree": 0}, "mean_difference": 0.2, "mean_absolute_difference_as_percent_of_the_mean_size": 0.3, "mean_absolute_difference_in_changes_between_members_as_percent_of_their_mean_size": 17.4}}}]}